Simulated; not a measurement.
{"formula": "LiBaP", "space_group": "P6_3/mmc", "property": "lattice thermal conductivity", "of": {"temperature_K": 300}, "method": {"name": "the phonons' Boltzmann equation with three-phonon, four-phonon and isotope scattering, and wave-like tunnelling between branches, on forces from r²SCAN+rVV10", "program": "The DFT code, phono3py 4.13 and FourPhonon 1.3, with our own scripts for the force constants", "known_error": "In our test of r²SCAN near 300 K on 44 crystals that are bonded in three dimensions, it lay typically 13% above single crystals' measured values and 50% above polycrystals', and one in ten was off by a factor of 2."}, "notes": ["The crystal is taken as perfectly ordered, and any mixing of its elements on one kind of site, as in a solid solution, would usually lower the conductivity, and greatly if their masses differ widely.", "The conductivity is a mean over directions, for the perfect lattice as it is at 0 K, whether or not that survives to this temperature.", "The force constants were fitted to the forces in 92 randomly displaced supercells, with Born charges found by perturbation theory with r²SCAN.", "The strongest bonds set the cubic forces' share, which says little of a loosely held atom.", "The carriers' medians are weighted by the heat that each mode carries, and that of the free path needn't be the product of the other two. These medians follow whichever modes still carry the heat, so more scattering can raise them.", "Branches are counted from the lowest at each wavevector.", "The phonons' mesh has 2,025 wavevectors, and a listed mode's share of the heat is that of all its equivalent wavevectors together. The modes nearest Γ also stand for the longer waves that the mesh misses, so their shares, and those of the lowest frequencies, depend on the mesh.", "Tunnelling between branches is in the conductivity, and is left out of the shares of the heat and of the medians.", "The grains' walls are taken to scatter every phonon. The values by axis within one grain have the bulk crystal's tunnelling.", "Wavevectors q are in the reciprocal axes of the conventional cell.", "The remaining notes are on the crystal's structure and ground state.", "The gap in r²SCAN+rVV10 is typically 20 to 30% too narrow, by our tests."], "structure": {"cell": {"a": 4.501, "c": 8.673}, "sites": [["Li", "2c", "1/3", "2/3", 0.25], ["Ba", "2a", 0, 0, 0], ["P", "2d", "1/3", "2/3", 0.75]], "relaxed_in": "r²SCAN+rVV10", "starting_structure": "a calculated one from the Materials Project"}, "values": {"conductivity_W_per_m_K": 3.5, "conductivity_by_axis_W_per_m_K": {"a": 3.6, "b": 3.6, "c": 3.2}, "isotopically_pure_conductivity_W_per_m_K": 3.5, "conductivity_in_100_nm_grains_W_per_m_K": 2.1, "conductivity_by_axis_within_one_100_nm_grain_W_per_m_K": {"a": 2.2, "b": 2.2, "c": 1.9}, "frequency_below_which_heat_is_carried_in_100_nm_grains_cm-1": {"50%": 58, "90%": 185}, "percent_of_heat_by_the_lowest_three_branches_in_100_nm_grains": 58, "lattice_thermal_diffusivity_mm2_per_s": 2.3, "isochoric_heat_capacity_MJ_per_m3_K": 1.49, "heat_carriers": {"median_free_path_nm": 54, "median_speed_km_per_s": 2.5, "median_lifetime_ps": 19, "percent_of_heat_capacity_that_carries_half_the_heat": 0.73}, "frequency_below_which_heat_is_carried_cm-1": {"50%": 44, "90%": 166}, "percent_of_heat_by_frequency_cm-1": {"0 to 20": 14, "20 to 40": 30, "40 to 60": 25, "60 to 80": 10, "80 to 100": 6, "100 to 120": 2, "120 to 140": 1, "140 to 160": 1, "160 to 180": 3, "180 to 200": 4, "over 200": 3}, "percent_of_heat_by_branch": {"1": 23, "2": 20, "3": 30, "4": 2, "5": 8, "6": 5, "7 to 18": 13}, "modes_that_carry_the_most_heat": [{"branch": 3, "at": "q = (1/15, 0, 0)", "equivalent_wavevectors": 6, "frequency_cm-1": 27, "speed_km_per_s": 4.6, "lifetime_ps": 99, "percent_of_heat": 9.7}, {"branch": 1, "at": "q = (1/15, 0, 1/9)", "equivalent_wavevectors": 12, "frequency_cm-1": 19, "speed_km_per_s": 2.5, "lifetime_ps": 93, "percent_of_heat": 4.3}, {"branch": 3, "at": "q = (0, 0, 1/9)", "equivalent_wavevectors": 2, "frequency_cm-1": 19, "speed_km_per_s": 4.4, "lifetime_ps": 160, "percent_of_heat": 3.6}, {"branch": 3, "at": "q = (1/15, 0, 1/9)", "equivalent_wavevectors": 12, "frequency_cm-1": 33, "speed_km_per_s": 4.5, "lifetime_ps": 23, "percent_of_heat": 3.3}, {"branch": 2, "at": "q = (1/15, 0, 1/9)", "equivalent_wavevectors": 12, "frequency_cm-1": 20, "speed_km_per_s": 2.7, "lifetime_ps": 49, "percent_of_heat": 2.7}, {"branch": 3, "at": "q = (1/15, 1/15, 0)", "equivalent_wavevectors": 6, "frequency_cm-1": 45, "speed_km_per_s": 4.2, "lifetime_ps": 46, "percent_of_heat": 2.6}, {"branch": 2, "at": "q = (1/15, 0, 0)", "equivalent_wavevectors": 6, "frequency_cm-1": 17, "speed_km_per_s": 2.8, "lifetime_ps": 70, "percent_of_heat": 2.6}, {"branch": 1, "at": "q = (1/15, 0, 0)", "equivalent_wavevectors": 6, "frequency_cm-1": 16, "speed_km_per_s": 2.8, "lifetime_ps": 58, "percent_of_heat": 2.1}], "heat_capacity_weighted_anharmonic_linewidth_percent_of_frequency": 2.6, "cubic_forces_at_classical_thermal_displacements_percent_of_harmonic": 17, "four_phonon_percent_of_heat_carrying_phonons_scattering": 8, "tunnelling_percent_of_conductivity": 2}, "ground_state": {"method": "r²SCAN+rVV10", "program": "dft", "energy_above_hull_meV_per_atom": 0, "magnetic_order": "none"}, "notes_on_the_results": {"notes": ["The conductivity would be 8% higher without four-phonon scattering, and 1% lower in the relaxation-time approximation.", "Our own correction for the longest sound waves, which phono3py's mesh samples poorly, gives 13% of the conductivity.", "Tunnelling isn't calculated again for the mean values without four-phonon scattering, with one isotope of each element and in grains, but is held at 0.07 W/(m K).", "By the fitted force constants, the lowest optical mode at Γ is 64 cm⁻¹, moving the atoms mostly perpendicular to c, with 100% of its kinetic energy on Ba; and the lowest mode of the waves that double the cell, at A, is 48 cm⁻¹, moving the atoms mostly perpendicular to c, with 90% of its kinetic energy on Ba.", "A separate calculation of its harmonic spectrum, by frozen waves, found no imaginary mode at its own wavevectors."]}, "run_times": {"this_property": ["Drawing of randomly displaced supercells: 1 s on 4 vCPUs (AMD EPYC).", "r²SCAN+rVV10 single point, 58 runs: from 6 s (30 atoms, 8 k-points) to 16 s (30 atoms, 30 k-points) on 16 vCPUs (AMD EPYC), summing to 8.3 min.", "r²SCAN+rVV10 single point, 38 runs: from 10 s (18 atoms, 16 k-points) to 18 s (24 atoms, 12 k-points) on 4 vCPUs (AMD EPYC), summing to 8.5 min.", "r²SCAN DFPT permittivity and Born charges with their ground state (6 atoms, 196 k-points, further k-points of its own for the field's response): 26 s on 4 vCPUs (AMD EPYC).", "phono3py and FourPhonon, phonon Boltzmann transport with three-phonon scattering and randomly sampled four-phonon processes, after a fit of force constants to given forces (6 atoms, 2,025 three-phonon q-points): 1.9 min on 16 vCPUs (Intel Xeon).", "Together these used 3.3 vCPU-hours."]}}